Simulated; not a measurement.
{"film": "amorphous SnO₂", "defect": "a proton", "series": "Protons in whole cells of amorphous oxides, from film to film", "method": "Plane-wave PAW DFT in our DFT code, at the one k-point (¼, ¼, ¼) and at the film's own fixed lattice. r²SCAN found the structures, with the middle of a smooth cutoff at 330 eV in the searches and then at 540 eV. HSE06, DD-PBE0 and HISS are single points at those structures, at 510 eV. DD-PBE0 has 1/ε∞ = 0.259 of exact exchange, by the film's calculated ε∞, and HISS is a double range-separated hybrid. An even number of electrons was relaxed without spin, and then tested for a lower magnetic state in r²SCAN, but not in the hybrids. \"HSE06, relaxed\" has each structure converged again in HSE06. The search alone was at the k-point (½, ½, ½). A site is named by the metals about its O in the perfect film. The proton was relaxed from three starts on every O, and from more on the lower ones, with no anneal of the film. The hydride was relaxed in holes throughout the cell, and again about the lowest. A minimum or a hop wasn't kept if its atoms that move over 0.5 Å are 20 or more, and form a chain across the cell, and so join their own images. A glass can relax for good when it's disturbed. So at low or limiting minima the defect was undone and the film relaxed, and any gain of over 0.05 eV was added back there, and at each minimum that is nearer to that film than to the first. That test can miss a gain, so a low site may still owe some of its depth to one. It can also find a gain that a form hadn't taken, which puts that form too high. At −1, H was also searched throughout the cell as a hydroxyl beside two electrons that metals trap, mostly by drawing two metals together as the O between them made way, or by making room for a lone pair on any Sn, Sb or Ge. That search was at (¼, ¼, ¼), and passed over any form whose undoing left the glass itself lower. Each such form has its own correction for images. It had no hops, so how fast it arises is unknown. Hops between those minima were then tried in rounds, the likeliest to carry the flow first, by nudged elastic bands or from guessed saddles, and each saddle was converged and relaxed down both sides. It gets the lesser of their gains, and lies no lower than either. A converged elastic band also joins its own ends, at its top, and a low one that failed to was run longer, with twice the images. A band can step over a narrow saddle or a gain, or pass through a minimum or a hop that spans the cell, and so may join its ends too low. The search paired only minima whose O lie within 3.5 Å in the perfect film, and tried at most two hops between two O. But the film can shift two O together, so a last stage also allowed pairs whose O lie further apart, and any hop that was guessed to be low. It tried those that were likely to lower the way across, in up to six rounds. The long-range barrier is the top of the lowest way that was found from a site to its own periodic image, over the cell's lowest site, without the zero-point energy. The diffusivity D is that of one defect in equilibrium on the whole periodic network, as the mean of three axes. The search aims at the lowest way in any direction, so D is often that of one channel, which repeats from cell to cell. Rates are from harmonic transition-state theory with quantum modes and no thermal expansion, times Skodje and Truhlar's tunnelling factor for a parabolic barrier. A prefactor is one saddle's rate divided by exp(−barrier/kT), so it includes the zero-point energy, which the barrier leaves out. Every method's rate has r²SCAN's prefactor, in which any other mode within 15 cm⁻¹ of zero counts as 15. The modes are the whole cell's, at the search's settings. A site's share of the time includes its vibrations' free energy, and a rate from the lowest site counts only for that site's share. Only the sites and saddles that matter most were converged at 540 eV, and have their own hybrids and modes. The rest keep the search's energies, moved as those moved on average, though a hybrid can reorder them by a few tenths of an eV. A step's free energy is never taken as lower than that of either end. Where unconverged minima more than halved D in that way, the weightiest were converged too. A missed hop would make D too low, and a missed deeper site too high. A real film also has rarer and deeper sites than one cell, and other defects that trap, so fewer defects should move more slowly there. A formation energy has the Fermi level at the same method's conduction edge, with the atoms at rest, counts O from ½O₂ and H from ½H₂, and has Kumagai and Oba's correction for a charge's images, as the mean over the cell's converged structures at that charge. The level is the Fermi level at which the lowest forms that were found at the two charges tie, wherever they lie in the cell. It's counted from that edge, so one in the gap is negative. D at the edge is for the Fermi level at the conduction edge, if the proton freely becomes the cell's lowest hydride or, where that was searched, its lowest hydroxyl beside two trapped electrons, which are assumed not to move. It counts H's own three modes in each. A hydride can in fact hop, which may raise it by several decades where the (+1/−1) level is in the gap, while a lower form at −1 would lower it. A metal counts as bonded to O and to H within 2.6 and 2.35 Å for Sn. A bond to O is broken or made if it passes that by 0.15 Å on both sides.", "film's_making": "The film is modelled by 6 cubic and periodic cells of 156 atoms, with no surface and no hydrogen of their own. They're fully oxidised (Sn at +4), so no cation dopes them, and they have no carriers. A learned potential cooled each from a melt, at 30 K/ps from 1,900 to 700 K, at no pressure. r²SCAN relaxed the cells to zero pressure, though a cube keeps a shear stress, mostly of 1 to 2 GPa, and aged them: it put a vacancy (neutral, and +2) or a proton at each O, or a hydride beside each metal atom, relaxed, undid that and relaxed again, and kept forms that were over 0.04 eV lower with no O–O or metal–metal bond. A wider search can still find lower ones. A sputtered or ALD film isn't made so, and its structure may differ.", "known_errors": "The following tests are of the same methods in amorphous In–Ga–Zn oxides, and not in this film. In six cells of different compositions, r²SCAN's search went on with more starts at every O and about 70% more hops, but within its limits on which minima it pairs. That moved the barrier by at most 0.04 eV (3%), and D at 300 °C by at most 0.4 of a decade. An anneal by a learned potential, of 32 ps at up to 900 K, then led to a deeper site in two, by 0.12 and 0.18 eV (9 and 15% of the barrier, and about a decade in D), or in all six, by up to 0.5, if changes that span the cell count. In 14 cells the lowest site and the two weightiest saddles were converged again in a cell eight times as large, in r²SCAN at the lower cutoff and with no new search. The heights of 27 saddles moved by 0.12 eV (root mean square; 9% of the mean barrier), and by up to 0.3, while 1 didn't converge. None of those cells was of lowered density. Some of a site's depth in a hybrid may be a gain of the film's that r²SCAN lacks. The remaining tests were of single hops in such films. At the full cutoff and with opposite finite differences, 12 hops' r²SCAN prefactors moved by 0.08 of a decade (root mean square; 20%), but the harmonic approximation itself wasn't tested. At the same structures, 31 r²SCAN barriers differed in VASP by 0.05 eV (root mean square; 6%). Against the RPA at the same structures, 36 barriers of defects with H were on average 12% lower in r²SCAN, and 7 to 8% in HSE06 and DD-PBE0, while HISS's scattered by 12%. For 24 of bare vacancies, the root mean square difference was 5% in HSE06 and DD-PBE0, 10% in r²SCAN and 14% in HISS.", "lab_check": "Nothing that this method gives for defects in this film has been checked against measurements. Against six measured amorphous oxides with Sn or Mg, HSE06's gaps were on average 31% too narrow, and HISS's and DD-PBE0's 12 and 15% off (root mean squares). What follows is of the same method in oxides of In, Ga and Zn alone. For H⁺ in crystalline In₂O₃, HSE06's diffusivity at 450 °C was 6 times the measured one, within our bar of 30 times, but its activation energy was 44% (0.21 eV) too high, which misses our bar of 25%. In amorphous InGaZnO₄, HSE06's diffusivity (a geometric mean of eight cells) was off from four measured ones by a factor of 12 (from the logarithms' root mean square), within the bar of 30, being about 12 times too low at 100 °C and 19 times too high at 400. Its activation energy was 54% (0.44 eV) over the slope through those four, which misses the bar of 25%, and the other methods' were 46 to 68% over. The search was widened after the first comparison, in which HSE06 had a factor of 14 and 61%. The four are from one study, by way of a later paper's figure, of films rich in H whose ratio we took to be 1:1:1, and don't lie on one line: deuterium's slope up to 200 °C is 0.89 eV, and H's from 300 °C is 1.29. In crystalline ZnO, where we set no bar as measured slopes disagree, HSE06's diffusivity at 300 °C was about 85 times two measured ones, which traps may lower. Models of films' anneals and transistors' drift that were built on like calculations have missed their tests against measurements.", "cell": {"name": "cell 4", "atoms": "Sn52 O104", "side_Å": 12.62, "film's_density_g/cm³": 6.41, "defects_per_cm³": "5e+20"}, "search": "462 relaxations and 292 tried hops (3 of them in the last stage) gave 274 minima and 249 saddles that were kept. Of those, 4 sites and 8 tops were converged at 540 eV and kept, which in r²SCAN at 300 °C have 99% of the defect's time and 80% of the resistance. The main ones are given.", "lowest_sites": [{"site": "O 130 (Sn2)", "hydrogen": [{"nearest_O_Å": 0.991, "next_O_Å": 1.69, "between_those_O_Å": 2.67, "nearest_O's_metals": "Sn at 2.09 Å (6 O), Sn at 2.25 Å (6 O)", "Bader_charge_e": 0.64}], "film's_change": {"furthest_move": "O by 0.26 Å"}, "over_the_lowest_eV": {"r²SCAN": 0.0, "HSE06": 0.0, "DD-PBE0": 0.0, "HISS": 0.0, "HSE06, relaxed": 0.0}, "share_of_the_defect's_time_in_r²SCAN": {"100 °C": "44%", "400 °C": "34%"}}, {"site": "O 130 (Sn2)", "hydrogen": [{"nearest_O_Å": 0.993, "next_O_Å": 1.67, "between_those_O_Å": 2.66, "nearest_O's_metals": "Sn at 2.11 Å (6 O), Sn at 2.19 Å (6 O)", "Bader_charge_e": 0.64}], "film's_change": {"furthest_move": "O by 0.75 Å", "move_over_0.5_Å": "2 O", "bonds_broken": "2 Sn–O", "bonds_made": "1 Sn–O"}, "over_the_lowest_eV": {"r²SCAN": 0.02, "HSE06": 0.03, "DD-PBE0": 0.04, "HISS": 0.07, "HSE06, relaxed": 0.02}, "share_of_the_defect's_time_in_r²SCAN": {"100 °C": "56%", "400 °C": "56%"}}], "lowest_way_across_in_r²SCAN": {"steps": 15, "sites": "O 97 (Sn3), O 88 (Sn3), O 93 (Sn2), O 83 (Sn2), O 149 (Sn2), O 153 (Sn2), O 129 (Sn2), O 97 (Sn3)"}, "limiting_steps": [{"step": "the proton moves to another O", "top": "a saddle", "sites": ["Sn3", "Sn3"], "H_moves_Å": 1.08, "film's_change": {"furthest_move": "Sn by 0.17 Å"}, "hydrogen": [{"nearest_O_Å": 1.26, "next_O_Å": 1.3, "between_those_O_Å": 2.55, "nearest_O's_metals": "Sn at 2.10 Å (6 O), Sn at 2.26 Å (6 O), Sn at 2.27 Å (7 O)", "Bader_charge_e": 0.62}], "atoms_within_3.5_Å_of_the_moving_H_xyz": "H 0.00 0.00 0.00; O -0.23 -1.21 -0.28; O 0.30 1.17 0.50; O -1.85 -0.12 1.82; Sn -0.96 -1.92 1.56; O 2.53 -0.78 0.48; O 1.37 -0.51 -2.34; Sn 2.34 1.10 1.07; Sn 1.74 -1.96 -1.10; O -1.75 -0.15 -2.46; Sn -1.83 1.82 1.76; Sn 0.62 3.04 -0.48; O 0.76 -1.62 2.62; Sn -1.95 -1.99 -1.54; O 2.44 1.93 -0.87; O -0.44 2.46 -2.09", "imaginary_wavenumber_cm⁻¹": 1344, "over_the_lowest_site_eV": {"r²SCAN": 1.46, "HSE06": 1.6, "DD-PBE0": 1.62, "HISS": 1.86, "HSE06, relaxed": 1.58}, "prefactor_from_r²SCAN's_lowest_site_THz": {"100 °C": 31000.0, "200 °C": 7000.0, "300 °C": 3000.0, "400 °C": 1800.0}, "share_of_the_network's_resistance_in_r²SCAN": {"100 °C": "82%", "400 °C": "42%"}}, {"step": "the proton moves to another O", "top": "a saddle", "sites": ["Sn3", "Sn3"], "H_moves_Å": 1.09, "film's_change": {"furthest_move": "Sn by 0.17 Å"}, "hydrogen": [{"nearest_O_Å": 1.26, "next_O_Å": 1.3, "between_those_O_Å": 2.55, "nearest_O's_metals": "Sn at 2.09 Å (6 O), Sn at 2.27 Å (6 O), Sn at 2.28 Å (7 O)", "Bader_charge_e": 0.62}], "atoms_within_3.5_Å_of_the_moving_H_xyz": "H 0.00 0.00 0.00; O -0.22 -1.21 -0.28; O 0.29 1.17 0.51; O -1.86 -0.10 1.80; Sn -0.98 -1.90 1.55; O 2.51 -0.80 0.50; Sn 2.34 1.09 1.06; O 1.38 -0.57 -2.37; Sn 1.75 -1.98 -1.08; O -1.74 -0.19 -2.48; Sn -1.84 1.83 1.75; Sn 0.61 3.03 -0.48; O 0.76 -1.60 2.61; O 2.41 1.91 -0.88; Sn -1.91 -2.03 -1.57; O -0.43 2.40 -2.09", "imaginary_wavenumber_cm⁻¹": 1349, "over_the_lowest_site_eV": {"r²SCAN": 1.51, "HSE06": 1.66, "DD-PBE0": 1.68, "HISS": 1.92, "HSE06, relaxed": 1.66}, "prefactor_from_r²SCAN's_lowest_site_THz": {"100 °C": 20000.0, "200 °C": 4500.0, "300 °C": 2000.0, "400 °C": 1200.0}, "share_of_the_network's_resistance_in_r²SCAN": {"100 °C": "9%", "400 °C": "10%"}}, {"step": "the proton turns on its O", "top": "a saddle", "sites": ["Sn3"], "H_moves_Å": 2.31, "film's_change": {"furthest_move": "Sn by 0.64 Å", "move_over_0.5_Å": "1 Sn and 1 O", "bonds_broken": "1 Sn–O", "bonds_made": "1 Sn–O"}, "hydrogen": [{"nearest_O_Å": 0.961, "next_O_Å": 2.29, "between_those_O_Å": 2.81, "nearest_O's_metals": "Sn at 2.08 Å (6 O), Sn at 2.25 Å (6 O)", "Bader_charge_e": 0.55}], "atoms_within_3.5_Å_of_the_moving_H_xyz": "H 0.00 0.00 0.00; O 0.15 0.52 -0.79; O -1.68 -1.53 -0.23; Sn 0.07 -2.34 0.30; O 1.53 -1.28 1.33; Sn -0.60 2.36 -0.18; O 0.98 -2.04 -1.55; Sn 0.23 -0.58 -2.75; O -2.35 1.61 -0.82; O -1.30 2.19 1.79; O 1.30 3.00 -0.28; O 3.22 -0.14 -0.62; O -0.05 0.24 3.42", "imaginary_wavenumber_cm⁻¹": 703, "over_the_lowest_site_eV": {"r²SCAN": 1.27, "HSE06": 1.18, "DD-PBE0": 1.18, "HISS": 1.16, "HSE06, relaxed": 1.18}, "prefactor_from_r²SCAN's_lowest_site_THz": {"100 °C": 3.0, "200 °C": 3.3, "300 °C": 3.5, "400 °C": 3.7}, "share_of_the_network's_resistance_in_r²SCAN": {"100 °C": "3%", "400 °C": "5%"}, "sets_the_barrier_in": ["r²SCAN", "HSE06", "DD-PBE0", "HSE06, relaxed"]}, {"step": "the proton moves to another O", "top": "a saddle", "sites": ["Sn3", "Sn2"], "H_moves_Å": 1.87, "film's_change": {"furthest_move": "O by 0.40 Å"}, "hydrogen": [{"nearest_O_Å": 1.153, "next_O_Å": 1.33, "between_those_O_Å": 2.41, "nearest_O's_metals": "Sn at 2.04 Å (5 O), Sn at 2.06 Å (6 O)", "Bader_charge_e": 0.62}], "atoms_within_3.5_Å_of_the_moving_H_xyz": "H 0.00 0.00 0.00; O 0.34 0.23 -1.08; O -0.94 -0.26 0.91; Sn -0.92 -1.29 -1.64; O 2.07 -0.73 0.80; O -0.22 -2.54 -0.24; Sn 0.40 2.29 -1.13; O 0.23 2.35 1.10; Sn -1.64 1.64 1.27; O -1.62 2.37 -0.83; Sn -1.24 -2.21 1.60; O -2.51 -0.10 -2.08; O 2.43 2.12 -0.62; O 0.43 -1.75 2.77; Sn 3.35 0.60 0.31", "imaginary_wavenumber_cm⁻¹": 774, "over_the_lowest_site_eV": {"r²SCAN": 1.14, "HSE06": 1.11, "DD-PBE0": 1.11, "HISS": 1.18, "HSE06, relaxed": 1.08}, "prefactor_from_r²SCAN's_lowest_site_THz": {"100 °C": 180.0, "200 °C": 86.0, "300 °C": 54.0, "400 °C": 40.0}, "share_of_the_network's_resistance_in_r²SCAN": {"100 °C": "0%", "400 °C": "1%"}, "sets_the_barrier_in": ["HISS"]}], "long-range_barrier_eV": {"r²SCAN": 1.27, "HSE06": 1.18, "DD-PBE0": 1.18, "HISS": 1.18, "HSE06, relaxed": 1.18}, "its_range_across_methods": {"eV": 0.09, "percent_of_their_mean": 8}, "that_barrier_plus_the_lowest_site's_formation_energy_eV": {"r²SCAN": -0.77, "HSE06": -0.79, "DD-PBE0": -0.46, "HISS": -0.55, "HSE06, relaxed": -0.71}, "level_(+1/−1)_between_the_lowest_forms,_with_H⁻_alone_at_−1,_from_the_conduction_edge_eV": {"r²SCAN": 1.33, "HSE06": 1.2, "DD-PBE0": 0.86, "HISS": 0.79, "HSE06, relaxed": 1.13}, "that_level_with_the_lower_of_H⁻_and_a_hydroxyl_beside_two_trapped_electrons_eV": {"r²SCAN": 0.71, "HSE06": 0.57, "DD-PBE0": 0.23, "HISS": 0.19, "HSE06, relaxed": 0.51}, "methods_agree_on_that_one's_sign": true, "diffusivity": {"100 °C": {"log10_of_D_in_cm²/s": {"r²SCAN": -17.8, "HSE06": -18.0, "DD-PBE0": -18.0, "HISS": -17.7, "HSE06, relaxed": -18.1}, "range_in_decades": 0.4, "log10_of_D_at_the_edge": "the same", "proton's_over_deuteron's_in_r²SCAN": 6.6}, "200 °C": {"log10_of_D_in_cm²/s": {"r²SCAN": -14.3, "HSE06": -14.7, "DD-PBE0": -14.7, "HISS": -14.4, "HSE06, relaxed": -14.7}, "range_in_decades": 0.4, "log10_of_D_at_the_edge": "the same", "proton's_over_deuteron's_in_r²SCAN": 3.7}, "300 °C": {"log10_of_D_in_cm²/s": {"r²SCAN": -12.0, "HSE06": -12.4, "DD-PBE0": -12.4, "HISS": -12.3, "HSE06, relaxed": -12.4}, "range_in_decades": 0.4, "log10_of_D_at_the_edge": "the same", "proton's_over_deuteron's_in_r²SCAN": 2.6}, "400 °C": {"log10_of_D_in_cm²/s": {"r²SCAN": -10.5, "HSE06": -10.8, "DD-PBE0": -10.8, "HISS": -10.9, "HSE06, relaxed": -10.8}, "range_in_decades": 0.4, "log10_of_D_at_the_edge": "the same", "proton's_over_deuteron's_in_r²SCAN": 2.1}}, "Arrhenius_fit_of_D": {"activation_energy_eV": {"r²SCAN": 1.22, "HSE06": 1.2, "DD-PBE0": 1.2, "HISS": 1.14, "HSE06, relaxed": 1.21}, "log10_of_D0_in_cm²/s": {"r²SCAN": -1.4, "HSE06": -1.8, "DD-PBE0": -1.9, "HISS": -2.3, "HSE06, relaxed": -1.8}}, "notes": ["The defect was undone at 26 minima of charge +1, and the film gained under 0.05 eV at each."], "run_times": ["rough r²SCAN relaxations of a search, in our DFT code, 32 runs (156 atoms): 36 to 261 s each on 4 vCPUs (AMD EPYC, AMD EPYC 9755, Intel Xeon).", "rough r²SCAN searches for saddles, from guesses or nudged elastic bands, with their descents, in our DFT code, 292 runs (157 atoms): 101 to 2,719 s each on 4 vCPUs (AMD EPYC, AMD EPYC 9755, Intel Xeon).", "r²SCAN relaxation and single point, in our DFT code, 4 runs (157 atoms): 255 to 354 s each on 8 vCPUs (AMD EPYC 9755).", "single points in HSE06, DD-PBE0, HISS, with the search for lower states, in our DFT code, 12 runs (157 atoms): 34 to 93 s each on one H100.", "HSE06 relaxation and single point, in our DFT code, 4 runs (157 atoms): 25 to 34 s each on one H100.", "the whole cell's rough r²SCAN force constants, by finite differences, in our DFT code, 12 runs (157 atoms): 98 to 148 s each on one H100.", "r²SCAN saddle search and single point, in our DFT code, 8 runs (157 atoms): 241 to 405 s each on 8 vCPUs (AMD EPYC 9755).", "HSE06 saddle search and single point, in our DFT code, 8 runs (157 atoms): 25 to 58 s each on one H100.", "the molecule H₂ in each method, in our DFT code (2 atoms): 61 s on one H200."]}